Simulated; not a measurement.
{"formula": "NbCo2Ni", "space_group": "R-3m", "property": "plasma frequency and Fermi velocity", "method": {"name": "r²SCAN", "program": "The DFT code and BoltzTraP2 26.3.1", "known_error": "In our tests on 28 metals, its plasma frequencies missed the measured ones by 13% in the median and were mostly too high, most of all in the magnets Fe and FeSn, at 1.7 and 2.6 times the measured."}, "notes": ["BoltzTraP2 interpolated the bands from 512 irreducible k-points. The sums over the Fermi surface are at 300 K, without spin–orbit coupling. The plasma frequency is Drude's, unscreened. All electrons are taken to have one mean free path λ, which isn't calculated. Correlations that make electrons heavier are left out.", "These are the figures of the magnetic order that is given, and can change much with that order.", "The remaining notes are on the crystal's structure and ground state.", "r²SCAN puts the magnetic metals Cr, Fe and Co too low in energy beside many of their compounds, so one that has been made can seem unstable, most of all where that element is among its competing phases.", "r²SCAN can give a metal moments that are too large, or that the real one lacks, and can choose the wrong order."], "caution": "The crystal's structure or ground state is in some doubt; see the notes after the results.", "structure": {"cell": {"a": 5.143, "c": 18.678}, "sites": [["Nb", "3a", 0, 0, 0], ["Nb", "6c", 0, 0, 0.2159], ["Co", "18h", 0.1573, 0.8427, 0.5564], ["Ni", "9e", 0.5, 0, 0]], "relaxed_in": "r²SCAN", "starting_structure": "a guess, made by putting other elements into another crystal's structure, and relaxing or resizing it with learned potentials"}, "values": {"plasma_frequency_eV": 2.65, "rms_fermi_velocity_1e5_m_per_s": 2.6, "resistivity_times_mean_free_path_1e-16_ohm_m2": 22.8, "lowest_plasma_frequency_eV": 2.39, "highest_plasma_frequency_eV": 2.76, "resistivity_times_mean_free_path_along_best_axis_1e-16_ohm_m2": 21.7, "resistivity_times_mean_free_path_along_worst_axis_1e-16_ohm_m2": 25.6, "spin_polarisation_of_current_percent": -30}, "ground_state": {"method": "r²SCAN", "program": "dft", "energy_above_hull_meV_per_atom": 14, "magnetic_order": "ferromagnetic", "kind_of_order_is_decided_in_this_method": false}, "notes_on_the_results": {"notes": ["The plasma frequency is 2.76 eV in the ab plane and 2.39 along c, with a root mean square of 2.65.", "The resistivity times λ is 21.7 × 10⁻¹⁶ Ω m² in the ab plane and 25.6 along c, with a harmonic mean of 22.8.", "The mean plasma frequency is 1.57 eV for the majority spin and 2.13 eV for the minority spin, which add in squares. In these sums the two spins have 0.07 and 0.40 states per eV and atom, with root-mean-square velocities of 3.96 and 2.27 × 10⁵ m/s. With one relaxation time, the current's spin polarisation is 30%, in favour of the minority spin.", "The remaining notes are on the crystal's structure and ground state.", "The magnetic order is undecided, since the lowest states are too close to rank with confidence."]}, "run_times": {"this_property": ["r²SCAN single point with band energies, 6 runs (12 atoms, 784 k-points, spin-polarised): from 21 s (bands at 72 k-points) to 54 s (bands at 320 k-points) on 16 vCPUs (AMD EPYC), summing to 3.8 min.", "BoltzTraP2, band interpolation and Boltzmann transport, 3 runs (12 atoms, 19 bands): from 9 s (72 irreducible k-points) to 14 s (512 irreducible k-points) on 4 vCPUs (AMD EPYC), summing to 33 s.", "Together these used 63 vCPU-minutes."]}}